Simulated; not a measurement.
{"formula": "AgCd2GaS4", "space_group": "Pmn2_1", "property": "relaxed structure and ground state", "method": {"name": "r²SCAN", "program": "dft", "in_general": "The crystal is relaxed with density functional theory in a plane-wave PAW code, using r²SCAN, a meta-GGA functional, with spin. DFT starts from a learned potential's guess (PET-MAD or PET-OMat) where that lies near the starting structure, and from the starting structure too where the guess goes far. A few collinear magnetic orders are tried wherever a moment survives, and the relaxation keeps the starting symmetry unless such an order lowers it. All this is at 0 K, for perfectly ordered crystals, without zero-point energy, spin–orbit coupling, a Hubbard U or long-range dispersion forces."}, "values": {"volume_Å3_per_atom": 23.47, "density_g_per_cm3": 4.69, "formation_energy_eV_per_atom": -0.723, "cohesive_energy_eV_per_atom": 3.18, "band_gap_eV": 1.59, "least_direct_gap_eV": 1.59, "magnetic_order": "none"}, "structure": {"cell": {"a": 8.178, "b": 6.926, "c": 6.631}, "sites": [["Ag", "2a", 0, 0.1596, 0], ["Cd", "4b", 0.2472, 0.3239, 0.496], ["Ga", "2a", 0, 0.8228, 0.4998], ["S", "2a", 0, 0.1338, 0.6146], ["S", "2a", 0, 0.8201, 0.1557], ["S", "4b", 0.2324, 0.6749, 0.6125]], "relaxed_in": "r²SCAN", "starting_structure": "a measured one from the Crystallography Open Database", "before_relaxation": {"space_group": "Pmn2_1", "cell": {"a": 8.139, "b": 6.939, "c": 6.601}, "sites": [["Ag", "2a", 0, 0.161, 0], ["Cd", "4b", 0.2477, 0.3264, 0.4972], ["Ga", "2a", 0, 0.8257, 0.5002], ["S", "2a", 0, 0.1394, 0.6132], ["S", "2a", 0, 0.8222, 0.1461], ["S", "4b", 0.2357, 0.6725, 0.6132]]}}, "measured": ["Measured at an unlisted temperature: a = 8.139 Å, b = 6.939 Å and c = 6.601 Å (Pervukhina et al., Acta Crystallographica E, 2005; COD 2205826). The relaxed volume is 0.8% larger. In the measured cell, the relaxed fractional coordinates put every atom within 0.06 Å of its measured place."], "notes_on_the_results": {"notes": ["Relaxed AgCd₂GaS₄: space group Pmn2_1, 16 atoms in the primitive cell, 23.47 Å³ per atom, 4.69 g/cm³", "Neighbours: Ag has 4 S (1 at 2.56, 1 at 2.57 and 2 at 2.58 Å) [AgS₄ tetrahedron, angles 107 to 116°]. Cd has 4 S (1 at 2.53, 1 at 2.54 and 2 at 2.55 Å) [CdS₄ tetrahedron]. Ga has 4 S at 2.28 Å [GaS₄ tetrahedron]. S1 has 1 Ga at 2.28 Å, 2 Cd at 2.54 Å and 1 Ag at 2.56 Å. S2 has 1 Ga at 2.28 Å, 2 Cd at 2.53 Å and 1 Ag at 2.57 Å. S3 has 1 Ga at 2.28 Å, 2 Cd at 2.55 Å and 1 Ag at 2.58 Å. The shortest Ag–Cd distance is 3.94 Å.", "Formation energy: −0.723 eV per atom, from fcc Ag (space group Fm-3m), hcp Cd (space group P6_3/mmc), α-Ga (space group Cmce) and orthorhombic S₈ (space group Fddd).", "Magnetism: no moments survive from a start with parallel spins.", "Band gap (r²SCAN): 1.59 eV, direct, at Γ."]}, "run_times": {"this_calculation": ["r²SCAN single point, 2 runs (16 atoms): 18 s (36 k-points, spin-polarised) and 34 s (96 k-points) on 4 vCPUs (AMD EPYC).", "r²SCAN relaxation (16 atoms, 36 k-points, 4 steps): 7 s on 16 vCPUs (AMD EPYC).", "r²SCAN single point with band energies (16 atoms, 36 k-points, bands at 66 k-points): 12 s on 16 vCPUs (AMD EPYC).", "r²SCAN single point with band energies (16 atoms, 36 k-points, bands at 4 k-points): 18 s on 4 vCPUs (AMD EPYC).", "Together these used 9.7 vCPU-minutes."]}}